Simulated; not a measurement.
{"formula": "NaSmP2S6", "space_group": "P2_1/c", "property": "the gap in a hybrid made for molecules, with unscreened exchange at long range", "method": {"name": "a long-range corrected hybrid, starting from the crystal as relaxed in r²SCAN", "program": "dft", "settings": {"hybrid": "CAM-B3LYP"}, "run_in": "CAM-B3LYP", "as_run": ["The DFT code calculated the crystal as relaxed in r²SCAN, with no atom moved, in CAM-B3LYP, which has 19% exact exchange at short range and 65% at long range, with parameters fitted to molecules."], "in_general": "CAM-B3LYP (Yanai et al., 2004) and LC-ωPBE (Vydrov and Scuseria, 2006) lack a crystal's screening. Spin–orbit coupling and zero-point motion are left out. Allowing for those, in our tests CAM-B3LYP's gaps were 1 to 3 eV too wide in semiconductors and main-group oxides, and LC-ωPBE's 4 to 5, reaching 5 and 7 with partly filled d shells. CAM-B3LYP was within about 1 eV in alkali halides and alkaline-earth fluorides. The DFT code gives the levels and the moments. Our own scripts find the band edges, taking levels between the k-mesh's points from a like hybrid of shorter range.", "caveats": ["The 4f electrons of Sm are held in the core, so these bands lack their levels, some of which may really lie inside a gap.", "Our PAW files hold the 4f electrons of Sm in the core, as those of a trivalent ion, so its 4f moments and levels are left out unless a method treats that shell by name."]}, "notes": ["The DFT code calculated the crystal as relaxed in r²SCAN, with no atom moved, in CAM-B3LYP, which has 19% exact exchange at short range and 65% at long range, with parameters fitted to molecules.", "The 4f electrons of Sm are held in the core, so these bands lack their levels, some of which may really lie inside a gap."], "structure": {"cell": {"a": 11.722, "b": 7.356, "c": 11.123, "beta": 111.6}, "sites": [["Na", "4e", 0.1425, 0.1114, 0.3764], ["Sm", "4e", 0.3473, 0.611, 0.5898], ["P", "4e", 0.1926, 0.6147, 0.2456], ["P", "4e", 0.3243, 0.1031, 0.7484], ["S", "4e", 0.0869, 0.5056, 0.3316], ["S", "4e", 0.1215, 0.6991, 0.0607], ["S", "4e", 0.2189, 0.2037, 0.131], ["S", "4e", 0.3049, 0.6863, 0.8523], ["S", "4e", 0.4065, 0.1866, 0.9348], ["S", "4e", 0.4492, 0.5207, 0.1868]], "relaxed_in": "r²SCAN", "starting_structure": "a measured one from the Crystallography Open Database"}, "values": {"band_gap_by_CAM-B3LYP_in_eV": 6.7}, "notes_on_the_results": {"notes": ["Band gap (CAM-B3LYP): 6.70 eV, indirect, from a point near k = (0.3, 0.3, −0.36) to a point near k = (0.04, 0, −0.4). The least direct gap is 6.80 eV, at Γ. r²SCAN's own gap is 3.15 eV, and its least direct gap is 3.23 eV. Here k is in the reciprocal axes of the conventional cell."]}, "run_times": {"this_calculation": ["CAM-B3LYP single point (40 atoms, 9 k-points): 2.6 min on 32 vCPUs (Intel Xeon).", "The DFT code, double-range-separated hybrid single point with band energies (40 atoms, 9 k-points, bands at 10 k-points): 9.0 min on 32 vCPUs (Intel Xeon).", "Together these used 6.2 vCPU-hours."]}}